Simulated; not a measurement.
{"formula": "YPdZn2", "space_group": "Cmcm", "property": "plasma frequency and Fermi velocity", "method": {"name": "r²SCAN", "program": "The DFT code and BoltzTraP2 26.3.1", "known_error": "In our tests on 28 metals, its plasma frequencies missed the measured ones by 13% in the median and were mostly too high, most of all in the magnets Fe and FeSn, at 1.7 and 2.6 times the measured."}, "notes": ["BoltzTraP2 interpolated the bands from 4556 irreducible k-points. The sums over the Fermi surface are at 300 K, without spin–orbit coupling. The plasma frequency is Drude's, unscreened. All electrons are taken to have one mean free path λ, which isn't calculated. Correlations that make electrons heavier are left out."], "values": {"plasma_frequency_eV": 4.57, "rms_fermi_velocity_1e5_m_per_s": 5.12, "resistivity_times_mean_free_path_1e-16_ohm_m2": 13.0, "lowest_plasma_frequency_eV": 3.52, "highest_plasma_frequency_eV": 5.08, "resistivity_times_mean_free_path_along_best_axis_1e-16_ohm_m2": 11.3, "resistivity_times_mean_free_path_along_worst_axis_1e-16_ohm_m2": 18.4}, "structure": {"cell": {"a": 4.322, "b": 9.621, "c": 6.982}, "sites": [["Y", "4c", 0, 0.0784, 0.25], ["Pd", "4c", 0, 0.7877, 0.25], ["Zn", "8f", 0, 0.3682, 0.0605]], "relaxed_in": "r²SCAN", "starting_structure": "a calculated one from the Alexandria database"}, "ground_state": {"method": "r²SCAN", "program": "dft", "energy_above_hull_meV_per_atom": 19, "magnetic_order": "none"}, "notes_on_the_results": {"notes": ["The plasma frequency is 5.08 eV along c, 4.93 along a and 3.52 along b, with a root mean square of 4.57. On their own k-mesh, these sums have 0.55 states per eV and atom at the Fermi level.", "The resistivity times λ is 11.3 × 10⁻¹⁶ Ω m² along c, 11.5 along a and 18.4 along b, with a harmonic mean of 13.0."]}, "run_times": {"this_property": ["r²SCAN single point with band energies (8 atoms, 288 k-points, bands at 102 k-points): 16 s on 4 vCPUs (AMD EPYC).", "r²SCAN single point with band energies, 10 runs (8 atoms, 288 k-points): from 11 s (bands at 240 k-points) to 33 s (bands at 1,623 k-points) on 16 vCPUs (AMD EPYC), summing to 3.0 min.", "BoltzTraP2, band interpolation and Boltzmann transport, 4 runs (8 atoms, 6 bands): from 6 s (102 irreducible k-points) to 22 s (1,623 irreducible k-points) on 4 vCPUs (AMD EPYC), summing to 44 s.", "BoltzTraP2, band interpolation and Boltzmann transport (8 atoms, 6 bands, 4,556 irreducible k-points): 88 s on 32 vCPUs (AMD EPYC).", "Together these used 99 vCPU-minutes."]}}